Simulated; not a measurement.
{"formula": "Ta8WMo2", "space_group": "C2/m", "property": "orbital make-up of the electronic states", "method": {"name": "r²SCAN, with Löwdin's projections of the states", "program": "our DFT code", "known_error": "In our tests on 61 crystals, our DFT code and VASP agreed within 0.05 eV on a centre and 1 point on a share nine times in ten, but another choice of orbitals often changes a share by 10 to 60% of itself, and typically moves a centre by 0.1 eV, or by 0.3 for an early metal's d and 0.7 for a metal's p."}, "notes": ["Our DFT code projects the states on free atoms' orbitals, made orthogonal by Löwdin's method, and our own script averages over energy, so counts and shares are approximate.", "A shell's centre is the mean energy of the middle 80% of its filled states, over all its element's atoms, and its marks are the means around their 10% and 90% points. Its count includes its share of the bonds, so a formally empty shell has one too.", "Energies are from the Fermi level, and states are counted down to −17 eV. A shell may have gaps between its marks, so its centre is a mean and needn't be a level. Weight in a distant band can pull a mark far out, and the centre too.", "Densities of states are of both spins, and are converged to about 5%, except beside narrow peaks and in dips. Those at the Fermi level are averaged over about 0.1 eV, so beside a steep edge they take in its tail.", "The rest of the states lies in shells that aren't named, such as most elements' outer s, or in no orbital, as between the atoms. Most metals' empty p shells aren't projected on, so their neighbours' counts and shares take in part of that weight.", "These states are calculated without spin–orbit coupling, which would split Ta 5d and W 5d."], "values": {"filled_shells": {"Ta 5d": {"electrons_per_atom": 4.0, "centre_eV": -1.94, "lower_mark_eV": -4.0, "upper_mark_eV": -0.4}, "W 5d": {"electrons_per_atom": 5.0, "centre_eV": -1.96, "lower_mark_eV": -3.9, "upper_mark_eV": -0.5}, "Mo 4d": {"electrons_per_atom": 5.4, "centre_eV": -1.95, "lower_mark_eV": -3.9, "upper_mark_eV": -0.6}}, "states_at_the_fermi_level_per_eV_per_atom": 0.82, "mean_states_per_eV_per_atom_in_ranges_from_the_fermi_level": {"−1.5 to 0 eV": 1.29, "−0.3 to 0 eV": 0.98, "0 to 0.3 eV": 0.77, "0 to 1.5 eV": 0.48}, "shares_at_the_fermi_level_percent": {"Ta 5d": 66, "Mo 4d": 11, "W 5d": 7, "the rest": 16}, "states_at_the_fermi_level_per_eV_per_atom_of_its_element": {"Ta 5d": 0.75, "W 5d": 0.59, "Mo 4d": 0.5}}, "structure": {"cell": {"a": 13.388, "b": 4.629, "c": 7.074, "beta": 119.69}, "sites": [["Ta", "4i", 0.0945, 0, 0.4532], ["Ta", "4i", 0.1802, 0, 0.9209], ["Ta", "4i", 0.3628, 0, 0.8111], ["Ta", "4i", 0.4489, 0, 0.2733], ["W", "2a", 0, 0, 0], ["Mo", "4i", 0.2747, 0, 0.364]], "relaxed_in": "r²SCAN", "starting_structure": "a calculated one from the Alexandria database"}, "ground_state": {"method": "r²SCAN", "program": "our DFT code", "energy_above_hull_meV_per_atom": 7, "magnetic_order": "none"}, "notes_on_the_results": {"notes": ["Within 1.5 eV of the Fermi level the density of states, per eV and atom and averaged over about 0.1 eV, is highest (1.64) at −0.75 eV. It stays above half of that from −2.12 to +0.03 eV, which reaches beyond those 1.5 eV. Within 1.5 eV of the Fermi level it is lowest (0.33) at +1.10 eV."]}, "run_times": {"this_property": ["Our DFT code, r²SCAN single point with density of states (11 atoms, 384 k-points, 2,475-point k-mesh for the density of states): 74 s on 16 vCPUs (AMD EPYC)."]}}